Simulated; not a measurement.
{"formula": "ZnInGeAs3", "space_group": "Cm", "property": "point defect", "of": {"defect": "C on As's site", "site": ["As", "2a", 0.5065, 0, 0.229]}, "method": {"name": "r²SCAN+rVV10 supercell at one k-point, searched from several starting structures in PBEsol, corrected for its size, and set against HSE06's band edges", "program": "VASP 6.6.1, with our DFT code for the band edges and the permittivity, and pydefect 0.10.1 for the correction", "known_error": "Twenty-four acceptors' levels were 0.26 eV from measured ones on average, and mostly too deep; formation energies were 0.5 eV off for Schottky and Frenkel pairs, nearly all in halides, and a like calculation of neutral oxygen vacancies was 0.8 eV off; those tests had no host whose gap r²SCAN closes."}, "caution": "Some of these results are doubtful; see the notes after them.", "values": {"host_band_gap_eV": 0.3, "stable_charges": [0, -1], "transition_levels": [{"charges": "0/-1", "above_valence_band_eV": 0.04, "below_conduction_band_eV": 0.26, "kind": "shallow acceptor"}], "formation_energy_with_fermi_level_at_valence_band_top_eV": {"0": 2.42, "-1": 2.46}, "formation_energy_with_fermi_level_in_mid_gap_eV": 2.31, "growth_for_these_energies": {"favours_the_defect": "most", "chemical_potentials_from_elements_at_0_K_eV": {"C": 0.0, "As": -0.4}, "in_equilibrium_with": ["the phases into which the crystal would decompose, in its place", "elemental C", "elemental Ge", "solid ZnGeAs₂ from the Materials Project", "solid Zn₃As₂ from the Materials Project"]}}, "structure": {"cell": {"a": 13.531, "b": 4.082, "c": 5.804, "beta": 115.29}, "sites": [["Zn", "2a", 0, 0, 0], ["In", "2a", 0.3321, 0, 0.3172], ["Ge", "2a", 0.662, 0, 0.6373], ["As", "2a", 0.1545, 0, 0.8793], ["As", "2a", 0.5065, 0, 0.229], ["As", "2a", 0.8328, 0, 0.5982]], "relaxed_in": "r²SCAN+rVV10", "starting_structure": "a calculated one from the Alexandria database"}, "ground_state": {"method": "r²SCAN+rVV10", "program": "our DFT code", "energy_above_hull_meV_per_atom": 26, "magnetic_order": "none"}, "notes_on_the_results": {"notes": ["Charges from +1 to −1 were calculated, in a supercell of 48 atoms whose images lie 10.0 Å apart. There, at one mean-value k-point, away from Γ, VASP relaxed twelve defect structures with PBEsol, and then, with r²SCAN+rVV10, the best at each charge that the defect held. A relaxation stops, often at its first step in the second functional, once it is predicted to gain under 4 meV more in the first or 8 meV in the second, and that gain is counted. One that runs out of steps may have up to 50 meV left. The size correction (after Kumagai and Oba) uses a static permittivity of 14.4 to 15.1 by axis, from our DFT code's perturbation theory with r²SCAN. That functional gives this crystal next to no gap, so the permittivity is a rough one, from a coarse k-mesh that avoids the points of high symmetry. Of three sites it is on the one that is lowest at a charge of −1, by 0.01 and 0.19 eV in PBEsol. Its other charges were started only there, and on another site its levels may differ.", "Aligned by the mean electrostatic potential, HSE06's valence-band top lies 0.17 eV below r²SCAN+rVV10's, and its conduction-band bottom 0.14 eV above r²SCAN+rVV10's, whose gap is 0.00 eV with the supercell's settings. Since its bands meet or nearly do, r²SCAN+rVV10's edges needn't be the same states as HSE06's, so whatever rests on them is rough. Unless it is said below, a deep level stays put while those edges move, so its depth changes by that edge's shift.", "The level (0/−1) is shallow: no deeper state of its hole was found by a search that began in PBEsol, and a hydrogen-like model with a calculated band mass of 0.69 free-electron masses binds it by roughly 0.044 eV.", "At a charge of −1, it has 1 Ge at 1.94 Å, 2 Zn at 2.02 Å and 1 In at 2.24 Å, where As had 1 Ge at 2.40 Å, 2 Zn at 2.42 Å and 1 In at 2.62 Å.", "These energies put the crystal 26 meV per atom above its competing phases of other formulas, which is within the functional's error, so it is taken as level with them, which narrows the chemical potentials' range or fixes them.", "With the Fermi level at the valence-band top, the formation energy is 5.55 eV at a charge of +1. By these runs that charge is never stable, and in a larger cell the defect may not keep it.", "With so narrow a gap in r²SCAN the bands are far from parabolic, so the band mass is rough, and so is a shallow level's depth. Only the nearest neighbours are listed, so longer bonds may be left out.", "The remaining notes are on the crystal's structure and ground state.", "The ground state's bands, in r²SCAN+rVV10, touch or overlap only slightly, and that functional can close a real gap."]}, "run_times": {"this_property": ["Our DFT code, r²SCAN single point, 2 runs (6 atoms): 9 s (64 k-points) and 33 s (576 k-points) on 4 vCPUs.", "Our DFT code, r²SCAN single point with band energies, 2 runs (6 atoms, 320 k-points): 16 s (bands at 414 k-points) and 26 s (bands at 1,353 k-points) on 16 vCPUs (AMD EPYC).", "Our DFT code, r²SCAN single point with band energies, 2 runs (6 atoms): 9 s (135 k-points, bands at 4 k-points) and 12 s (320 k-points, bands at 15 k-points) on 4 vCPUs (AMD EPYC).", "Our DFT code, HSE06 single point with band energies, 4 runs (6 atoms, 135 k-points): from 96 s (bands at 4 k-points) to 2.7 min (bands at 6 k-points) on 16 vCPUs (AMD EPYC), summing to 9.1 min.", "Our DFT code, r²SCAN DFPT permittivity and Born charges with their ground state (6 atoms, 72 k-points): 81 s on 16 vCPUs (AMD EPYC).", "Our DFT code, r²SCAN DFPT Γ-point phonons with their ground state (6 atoms, 72 k-points): 6.0 min on 16 vCPUs (AMD EPYC).", "pydefect, finite-size charge corrections, 11 runs: 2 s each on 4 vCPUs (AMD EPYC), summing to 22 s.", "Its runs, timed or not, include those on the perfect crystal, and any on an element, but not those behind its hull of competing phases."]}}